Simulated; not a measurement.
{"formula": "Sr3GeSe4", "space_group": "Pmm2", "property": "electronic permittivity and Born charges", "method": {"name": "HSE06 perturbation theory, with the ions held, on the structure from r²SCAN+rVV10", "program": "dft", "known_error": "In our tests of HSE06 on 19 crystals without moments, the electronic permittivity was typically 2% from the measured one, and at worst 35% too low."}, "notes": ["The indices and the reflectance, at normal incidence, hold well below the gap and above the vibrations, and the polarisability is by Clausius and Mossotti's relation. A single permittivity is a mean over directions, and the single index and the reflectance follow from the mean electronic permittivity. The principal indices are listed lowest first, and the birefringence is their spread.", "Tensors have x along a and y in the plane of a and b, and a Born tensor is that of the atom at its site's listed position, with a row for each direction of the field. An element's sites are numbered in the structure's order.", "The structure's stability wasn't tested in HSE06.", "The remaining notes are on the crystal's structure and ground state.", "The gap in r²SCAN+rVV10 is typically 20 to 30% too narrow, by our tests."], "caution": "Some of these results are doubtful; see the notes after them.", "values": {"electronic_permittivity": 6.42, "refractive_index": 2.53, "principal_refractive_indices": [2.42, 2.475, 2.7], "birefringence": 0.28, "reflectance_below_the_gap": 0.188, "electronic_polarisability_Å3_per_formula_unit": 35.7, "electronic_permittivity_tensor": [[7.29, 0, 0], [0, 6.12, 0], [0, 0, 5.86]], "born_charges_e": [{"site": "Sr1", "mean": 2.57, "tensor": [[2.34, 0, 0], [0, 2.96, 0], [0, 0, 2.42]]}, {"site": "Sr2", "mean": 2.28, "tensor": [[2.23, 0, 0], [0, 2.17, -0.05], [0, -0.28, 2.43]]}, {"site": "Ge", "mean": 3.17, "tensor": [[4.55, 0, 0], [0, 3.6, 0], [0, 0, 1.36]]}, {"site": "Se1", "mean": -2.5, "tensor": [[-2.32, 0, 0], [0, -2.81, 0], [0, 0, -2.38]]}, {"site": "Se2", "mean": -2.71, "tensor": [[-4.75, 0, 0], [0, -1.52, 0], [0, 0, -1.86]]}, {"site": "Se3", "mean": -2.54, "tensor": [[-2.14, 0, 0], [0, -3.29, -0.03], [0, -0.18, -2.2]]}]}, "structure": {"cell": {"a": 4.287, "b": 12.236, "c": 4.424}, "sites": [["Sr", "1a", 0, 0, 0], ["Sr", "2h", 0.5, 0.2553, 0.4967], ["Ge", "1b", 0, 0.5, 0.0299], ["Se", "1c", 0.5, 0, 0.4996], ["Se", "1d", 0.5, 0.5, 0.3894], ["Se", "2g", 0, 0.2581, 0.9977]], "relaxed_in": "r²SCAN+rVV10", "starting_structure": "a calculated one from the Open Quantum Materials Database"}, "ground_state": {"method": "r²SCAN+rVV10", "program": "dft", "energy_above_hull_meV_per_atom": 69, "magnetic_order": "none"}, "notes_on_the_results": {"notes": ["Those differ slightly, which adds to the error of any difference between the runs, and can by itself fail a check.", "The field's first k-mesh was too coarse, so HSE06's response is from a finer one.", "Where the gap without exact exchange is narrow or closed, as it is here, HSE06's electronic permittivity can be far off.", "The remaining notes are on the crystal's structure and ground state.", "The crystal's relaxation began in space group Pm with 8 atoms in the primitive cell, and ended within 0.03 Å of the higher symmetry of space group Pmm2.", "Another structure of this formula, one from Alexandria in space group Pmn2_1, lies 19 meV per atom below the crystal."]}, "run_times": {"this_property": ["HSE06 single point (8 atoms, 32 k-points): 24 s on 16 vCPUs (Intel Xeon).", "HSE06 DFPT permittivity and Born charges with their ground state (8 atoms, 32 k-points): 16 min on 16 vCPUs (Intel Xeon).", "r²SCAN DFPT permittivity and Born charges with their ground state (8 atoms, 32 k-points): 64 s on 16 vCPUs (Intel Xeon).", "r²SCAN DFPT permittivity and Born charges with their ground state (8 atoms, 100 k-points, 528-point k-mesh for the density and further k-points of its own for the field's response): 3.0 min on 16 vCPUs (Intel Xeon).", "HSE06 DFPT permittivity and Born charges with their ground state (8 atoms, 128 k-points, further k-points of its own for the field's response): 14 min on 32 vCPUs (Intel Xeon).", "Together these used 13 vCPU-hours."]}}